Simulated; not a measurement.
{"property": "binding energies and charge levels of a defect pair", "host": "α-Al₂O₃", "formula": "Al2O3", "space_group": "R-3c", "defect": "Cl on a site of O next to Si on a site of Al", "symbol": "Cl_O–Si_Al", "method": "The defects' values and the gaps are calculated by DFT, and not measured. The main ones are the hybrid HSE06's, with PBE0's and r²SCAN's beside them where those were obtained. The program is the DFT code, a plane-wave PAW code, at 420 eV, with one mean-value k-point in each supercell. In every functional the cell is held at r²SCAN's lattice, and the host's sites and the distances between them are r²SCAN's. At each charge r²SCAN relaxed many starts in the small cell (sites, bonds made or broken, spins and random moves), and the best of those in the main cell. HSE06 then relaxed the best few at the charges that might be stable, with further starts where a carrier might settle on one atom. PBE0, whose gap is wider, relaxed HSE06's lowest states again. Charged cells have Kumagai and Oba's correction (Phys. Rev. B 89, 195205), by our own code, with the static permittivity. Band edges are the perfect crystal's in the same functional, a hybrid's from a coarse mesh plus r²SCAN's change to a fine one, and they aren't shifted to the measured gap. As a check of the size, r²SCAN's lowest structures were relaxed again in the large cell. There is no spin–orbit coupling, dispersion term or vibrational energy. Each run's spin is collinear and fixed. Open shells with no net spin were tried only on dangling bonds in a covalent crystal, or where some moments had turned over by themselves. Holes on separate anions were mostly tried only with parallel spins, so their net spin is undecided.", "known_error": "Against 60 measured levels of pairs, most of them in Si and none a deep one in an oxide, this method's HSE06 missed by 0.09 eV on average and by at most 0.42, so close levels or spins may be in the wrong order, and 14 of the 60 came out metastable or at or beyond a band's edge. Against 18 measured binding energies HSE06 missed by 0.21 eV on average and by at most 0.74, nearly always binding too strongly. Other functionals' values weren't checked against measurements. Levels in wide-gap oxides and nitrides are probably less sure, since they move with the share of exact exchange. The large cell moved about 95% of r²SCAN's levels and bindings by 0.09 eV or less, though it tends to move a layered host's further. Searching 61 defects again, with three times the random moves, found a lower state in HSE06 for 5 of them, by 0.2 to 0.5 eV, and at 7 of 183 stable charges.", "definitions": "The two parts are nearest neighbours of their kinds of site, except where an atom has left its site and joins them, and an interstitial lies beside its partner or on an atom beside it. A binding energy is the separate parts' energy less the pair's, so it's positive where they attract. At a fixed charge the parts share it in the cheapest way that their counted states allow, which may leave a hole (h⁺) or an electron (e⁻) to the crystal. At a given Fermi level each has its own stable charge, and electrons come and go at that level. A neutral defect is the lowest of its neutral state and its charged ones with their carriers given to the crystal, at the band's edge or self-trapped. Each charge has the lowest sites, shape and spin that were found for it, so a level may join states on unlike sites. Levels are thermodynamic. Stable charges, structures and unlabelled values are HSE06's. A level at or just beyond an edge is of a localised state, and may lie inside the real gap, above all where HSE06's is too narrow. Another functional's values are for the same charges, from its own valence band, and may lie outside its own gap. They're left out where no such state was obtained in it, or its lowest isn't counted. A state isn't counted if a carrier has over 30% of its weight spread on the far half of the atoms, so shallow, hydrogen-like levels are missing, and such a donor or acceptor shows as charged across the gap. Nor is one in which the host breaks down at an extreme charge, by joining its anions with more holes than the parts bring or by further atoms leaving their sites, though most that have a milder charge's shape do count, as do most pairs with v_O at +2. Such states weren't searched in full. A state's energy is its cell's less the perfect cell's, with its electrons exchanged at the valence band's top and no reservoir for its atoms. Its nearest atoms are in Å from its middle. An atom's moment is the spin in its share of the cell, which can be a neighbour's dangling bond's. A small v is a vacancy.", "notes_with_values_in_HSE06_unless_they_name_another_method": ["Some of these results are doubtful; see the notes after them."], "band_gap_eV": {"HSE06": 8.11, "PBE0": 8.86, "r2SCAN": 7.14}, "binding_energies": {"at_fixed_charge": [{"reaction": "Cl_O(+1) + Si_Al(+1) → Cl_O–Si_Al(+2)", "binding_eV": {"HSE06": -0.44, "PBE0": -0.44, "r2SCAN": -0.45, "r2SCAN_in_the_large_cell": -0.46}}, {"reaction": "Cl_O(+1) + Si_Al(-1) → Cl_O–Si_Al(0)", "binding_eV": {"HSE06": 1.48, "PBE0": 1.48, "r2SCAN": 1.48, "r2SCAN_in_the_large_cell": 1.49}}, {"reaction": "Cl_O(+1) + Si_Al(-2) → Cl_O–Si_Al(-1)", "binding_eV": {"HSE06": 2.01, "PBE0": 2.0, "r2SCAN": 2.02, "r2SCAN_in_the_large_cell": 1.99}}, {"reaction": "Cl_O(-1) + Si_Al(-1) → Cl_O–Si_Al(-2)", "binding_eV": {"HSE06": 2.28, "PBE0": 2.29, "r2SCAN": 2.38, "r2SCAN_in_the_large_cell": 2.43}}], "by_fermi_level_in_HSE06": [{"fermi_level": "the valence band's top", "reaction": "Cl_O(+1) + Si_Al(+1) → Cl_O–Si_Al(+2)", "binding_eV": {"HSE06": -0.44}}, {"fermi_level": "mid-gap", "reaction": "Cl_O(+1) + Si_Al(+1) → Cl_O–Si_Al(+2)", "binding_eV": {"HSE06": -0.44}}, {"fermi_level": "the conduction band's bottom", "reaction": "Cl_O(-1) + Si_Al(-3) → Cl_O–Si_Al(-2) + 2 e⁻", "binding_eV": {"HSE06": 1.7}}], "between_neutral_defects_in_HSE06": {"binding_eV": {"HSE06": 3.15}, "with_their_carriers_in_the_crystal": ["Cl_O(+1)"]}, "further_apart_in_r2SCAN": {"charge": 2, "about": "Some pairings beyond nearest neighbours, on the nearest pair's kinds of site, each relaxed once at its spin, with no search. A negative energy means that it's bound more strongly.", "pairings": [{"sites_apart_Å": 3.22, "energy_above_the_nearest_pair_eV": {"r2SCAN": 0.0}}, {"sites_apart_Å": 3.43, "energy_above_the_nearest_pair_eV": {"r2SCAN": 0.0}}, {"sites_apart_Å": 3.56, "energy_above_the_nearest_pair_eV": {"r2SCAN": -0.03}}, {"sites_apart_Å": 3.86, "energy_above_the_nearest_pair_eV": {"r2SCAN": -0.03}}, {"sites_apart_Å": 4.16, "energy_above_the_nearest_pair_eV": {"r2SCAN": -0.12}}, {"sites_apart_Å": 4.33, "energy_above_the_nearest_pair_eV": {"r2SCAN": -0.2}}]}}, "stable_charges_in_HSE06": [2, 0, -1, -2], "charge_transition_levels": [{"transition": "(+2/0)", "above_valence_band_eV": {"HSE06": 6.08, "PBE0": 6.47, "r2SCAN": 5.32, "r2SCAN_in_the_large_cell": 5.32}, "below_conduction_band_in_HSE06_eV": 2.02}, {"transition": "(0/-1)", "above_valence_band_eV": {"HSE06": 7.21, "PBE0": 7.59, "r2SCAN": 6.35, "r2SCAN_in_the_large_cell": 6.33}, "below_conduction_band_in_HSE06_eV": 0.9}, {"transition": "(-1/-2)", "above_valence_band_eV": {"HSE06": 7.56, "PBE0": 7.94, "r2SCAN": 6.92, "r2SCAN_in_the_large_cell": 6.88}, "below_conduction_band_in_HSE06_eV": 0.54}], "levels_of_metastable_charges_between": [{"transition": "(+2/+1)", "above_valence_band_eV": {"HSE06": 6.55, "r2SCAN": 5.65}, "below_conduction_band_in_HSE06_eV": 1.55}, {"transition": "(+1/0)", "above_valence_band_eV": {"HSE06": 5.61, "r2SCAN": 4.99}, "below_conduction_band_in_HSE06_eV": 2.49}], "parts_alone": {"Cl_O": {"stable_charges_in_HSE06": [1, -1], "charge_transition_levels": [{"transition": "(+1/-1)", "above_valence_band_eV": {"HSE06": 7.79, "PBE0": 8.17, "r2SCAN": 7.09, "r2SCAN_in_the_large_cell": 7.08}, "below_conduction_band_in_HSE06_eV": 0.32}], "levels_of_metastable_charges_between": [{"transition": "(0/-1)", "above_valence_band_eV": {"HSE06": 7.27, "PBE0": 7.66, "r2SCAN": 6.64, "r2SCAN_in_the_large_cell": 6.63}, "below_conduction_band_in_HSE06_eV": 0.84}]}, "Si_Al": {"stable_charges_in_HSE06": [1, -1, -2, -3], "charge_transition_levels": [{"transition": "(+1/-1)", "above_valence_band_eV": {"HSE06": 7.04, "PBE0": 7.43, "r2SCAN": 6.29, "r2SCAN_in_the_large_cell": 6.29}, "below_conduction_band_in_HSE06_eV": 1.06}, {"transition": "(-1/-2)", "above_valence_band_eV": {"HSE06": 7.74, "PBE0": 8.12, "r2SCAN": 6.89, "r2SCAN_in_the_large_cell": 6.83}, "below_conduction_band_in_HSE06_eV": 0.37}, {"transition": "(-2/-3)", "above_valence_band_eV": {"HSE06": 7.89, "PBE0": 8.27, "r2SCAN": 7.28, "r2SCAN_in_the_large_cell": 7.34}, "below_conduction_band_in_HSE06_eV": 0.22}], "levels_of_metastable_charges_between": [{"transition": "(+1/0)", "above_valence_band_eV": {"HSE06": 7.66, "r2SCAN": 6.78}, "below_conduction_band_in_HSE06_eV": 0.45}, {"transition": "(0/-1)", "above_valence_band_eV": {"HSE06": 6.43, "r2SCAN": 5.79}, "below_conduction_band_in_HSE06_eV": 1.68}]}}, "states": [{"method": "HSE06", "charge": 2, "stable_for_fermi_levels_eV": [0.0, 6.08], "net_spin_μB": 0, "structure": "One Cl lies on a 4-fold site of O, with 1 Si at 2.12 Å, 3 Al at 2.15 to 2.29 Å and 8 O at 2.63 to 2.75 Å. One Si lies 0.37 Å from a 6-fold site of Al, with 5 O at 1.68 to 1.89 Å and 1 Cl at 2.12 Å. Those two atoms are 2.12 Å apart.", "energy_eV": {"HSE06": -613.323}, "of_which_Kumagai_Oba_correction_eV": 0.852, "nearest_atoms": ["Cl 0.91 0.00 0.53", "Si -0.91 0.00 -0.53", "O -2.16 -0.05 -1.66", "O -1.41 1.36 0.41", "O -1.52 -1.32 0.43", "O -0.01 1.19 -1.63", "O 0.03 -1.23 -1.61", "Al 1.88 1.63 1.55", "Al 1.81 -1.52 -0.88", "Al 1.85 -1.48 2.01", "Al -0.62 -0.03 -3.10"], "next_state_found": {"method": "HSE06", "higher_by_eV": {"HSE06": 0.2}, "net_spin_μB": 0, "structure": "One Si lies on a 6-fold site of Al, with 5 O at 1.67 to 1.92 Å and 1 Cl at 2.24 Å. One Cl lies on a 4-fold site of O, with 3 Al at 2.14 to 2.27 Å, 1 Si at 2.24 Å and 8 O at 2.61 to 2.74 Å. Those two atoms are 2.24 Å apart."}}, {"method": "HSE06", "charge": 1, "stable_for_fermi_levels_eV": null, "net_spin_μB": 1, "structure": "One Si lies 0.41 Å from a 6-fold site of Al, with 3 O at 1.68 to 1.72 Å and 1 Cl at 2.38 Å. One Cl lies on a 4-fold site of O, with 3 Al at 2.12 to 2.23 Å, 1 Si at 2.38 Å and 4 O at 2.69 to 2.73 Å. Those two atoms are 2.38 Å apart. Its largest moments, in μB, are 0.51 on Si and 0.11 on Cl.", "energy_eV": {"HSE06": -606.771}, "of_which_Kumagai_Oba_correction_eV": 0.265}, {"method": "HSE06", "charge": 0, "stable_for_fermi_levels_eV": [6.08, 7.21], "net_spin_μB": 0, "structure": "One Cl lies on a 4-fold site of O, with 3 Al at 2.12 to 2.22 Å and 6 O at 2.63 to 2.75 Å. One Si lies between the sites, with 3 O at 1.71 to 1.73 Å. A 6-fold site of Al is empty, 1.89 Å from the Cl and 1.43 Å from the Si. Those two atoms are 3.01 Å apart.", "energy_eV": {"HSE06": -601.157}, "of_which_Kumagai_Oba_correction_eV": 0, "nearest_atoms": ["Cl -0.45 -0.87 -1.27", "Si 0.22 0.44 1.35", "O 0.97 1.86 0.79", "O 1.13 -0.93 0.84", "O -1.44 0.35 0.87", "Al -2.40 -0.99 -0.43", "Al 0.33 -2.51 -2.39", "O -0.50 1.79 -1.57", "O 1.81 0.45 -1.58", "Al 0.34 0.58 -2.75", "Al 0.24 0.44 3.67", "O -0.81 2.04 3.02", "O 2.14 0.52 3.01", "O -0.63 -1.27 3.03"], "next_state_found": {"method": "HSE06", "higher_by_eV": {"HSE06": 0.37}, "net_spin_μB": 0, "structure": "One Si lies 0.49 Å from a 6-fold site of Al, with 3 O at 1.73 to 2.19 Å and 1 Cl at 2.48 Å. One Cl lies on a 4-fold site of O, with 3 Al at 2.13 to 2.23 Å, 1 Si at 2.48 Å and 3 O at 2.69 to 2.72 Å. Those two atoms are 2.48 Å apart."}}, {"method": "HSE06", "charge": -1, "stable_for_fermi_levels_eV": [7.21, 7.56], "net_spin_μB": 1, "structure": "One Cl lies on a 4-fold site of O, with 3 Al at 2.13 to 2.22 Å, 6 O at 2.67 to 2.75 Å and 1 Si at 2.71 Å. One Si lies between the sites, with 3 O at 1.84 to 2.02 Å. A 6-fold site of Al is empty, 1.92 Å from the Cl and 1.03 Å from the Si. Those two atoms are 2.71 Å apart. Its largest moments, in μB, are 0.54 on Si.", "energy_eV": {"HSE06": -593.952}, "of_which_Kumagai_Oba_correction_eV": 0.058, "nearest_atoms": ["Cl -0.48 -0.89 -1.14", "Si 0.25 0.47 1.08", "O 1.12 2.08 0.92", "O 1.26 -1.09 0.94", "O -1.77 0.27 1.00", "Al 0.33 -2.52 -2.26", "Al -2.43 -0.96 -0.26", "O -0.50 1.80 -1.46", "O 1.81 0.43 -1.44", "Al 0.33 0.57 -2.60", "Al 0.23 0.44 3.57"], "next_state_found": {"method": "HSE06", "higher_by_eV": {"HSE06": 0.99}, "net_spin_μB": 1, "structure": "One O lies between the sites, with 1 Si at 1.70 Å, 3 Al at 1.83 to 2.01 Å and 3 O at 2.19 to 2.34 Å. One Cl lies on a 4-fold site of O, with 3 Al at 2.18 to 2.30 Å, 1 Si at 2.49 Å and 8 O at 2.56 to 2.82 Å. One Si lies between the sites, with 3 O at 1.70 to 1.94 Å and 1 Cl at 2.49 Å. A 6-fold site of Al is empty, 2.21 Å from the O, 1.67 Å from the Cl and 1.10 Å from the Si. A 4-fold site of O is empty, 1.14 Å from the O, 2.67 Å from the Cl and 1.05 Å from the Si. The two empty sites are 1.86 Å apart. Its largest moments, in μB, are 0.42 on Si, 0.15 on Al and 0.10 on O."}}, {"method": "HSE06", "charge": -2, "stable_for_fermi_levels_eV": [7.56, 8.11], "net_spin_μB": 0, "structure": "One O lies between the sites, with 1 Si at 1.68 Å, 2 Al at 1.81 to 1.83 Å and 2 O at 2.11 to 2.32 Å. One Cl lies on a 4-fold site of O, with 3 Al at 2.17 to 2.29 Å, 7 O at 2.39 to 2.78 Å and 1 Si at 2.68 Å. One Si lies 0.80 Å from a 4-fold site of O, with 2 O at 1.68 to 1.93 Å and 1 Al at 2.23 Å. A 6-fold site of Al is empty, 2.14 Å from the O, 1.68 Å from the Cl and 1.37 Å from the Si.", "energy_eV": {"HSE06": -586.389}, "of_which_Kumagai_Oba_correction_eV": 0.455, "nearest_atoms": ["O -0.26 -0.56 1.15", "Cl -0.36 1.49 -0.06", "Si 0.16 -1.12 -0.37", "Al -1.93 -1.18 1.50", "Al 0.32 0.02 2.79", "O 1.18 -1.14 -2.01", "O 2.16 -0.09 0.16", "O -1.52 0.42 2.54", "Al 0.53 2.97 -1.39", "O 1.22 1.56 -2.23", "Al -2.18 1.56 1.17", "Al 0.67 -2.80 1.00", "Al -1.89 -1.04 -1.36", "Al 0.46 2.99 1.47", "O 1.41 -1.48 2.46", "O -1.18 0.24 -2.38", "O -0.98 -2.63 2.33", "Al 0.41 0.25 -3.27"], "next_state_found": {"method": "HSE06", "higher_by_eV": {"HSE06": 0.08}, "net_spin_μB": 0, "structure": "One Cl lies on a 4-fold site of O, with 3 Al at 2.12 to 2.23 Å, 1 Si at 2.64 Å and 4 O at 2.68 to 2.74 Å. One Si lies 0.84 Å from a 6-fold site of Al, with 3 O at 1.96 to 2.06 Å and 1 Al at 2.39 Å. Those two atoms are 2.64 Å apart."}}, {"method": "HSE06", "charge": -3, "stable_for_fermi_levels_eV": null, "net_spin_μB": 1, "structure": "One Cl lies on a 4-fold site of O, with 3 Al at 2.13 to 2.24 Å, 1 Si at 2.65 Å and 4 O at 2.66 to 2.75 Å. One Si lies 0.93 Å from a 6-fold site of Al, with 3 O at 1.92 to 2.48 Å and 3 Al at 2.33 to 2.47 Å. Those two atoms are 2.65 Å apart. Of the host's other atoms, these have drawn apart: O–Al from 1.97 to 2.61 Å, Al–O from 1.97 to 2.67 Å and Al–O from 1.97 to 2.63 Å. Its largest moments, in μB, are 0.48 on Si and 0.13 on Al.", "energy_eV": {"HSE06": -577.953}, "of_which_Kumagai_Oba_correction_eV": 1.21}, {"method": "HSE06", "charge": -4, "stable_for_fermi_levels_eV": null, "net_spin_μB": 0, "structure": "One Cl lies on a 4-fold site of O, with 3 Al at 2.13 to 2.25 Å and 3 O at 2.72 to 2.73 Å. One Si lies 0.95 Å from a 6-fold site of Al, with 2 O at 1.82 to 2.17 Å and 2 Al at 2.26 to 2.29 Å. Those two atoms are 2.78 Å apart. Of the host's other atoms, these have drawn apart: O–Al from 1.97 to 2.91 Å, Al–O from 1.97 to 2.70 Å and Al–O from 1.97 to 2.89 Å.", "energy_eV": {"HSE06": -569.836}, "of_which_Kumagai_Oba_correction_eV": 2.223}], "search": {"charges_tried": [-6, -5, -4, -3, -2, -1, 0, 1, 2, 3, 4], "r2SCAN_relaxations_in_the_small_cell": 582, "r2SCAN_relaxations_in_the_main_cell": 65, "HSE06_relaxations": 26}, "host_crystal": {"lattice": "relaxed in r²SCAN", "primitive_cell_Å": ["-4.7587 0.0000 0.0000", "2.3794 -4.1212 0.0000", "-2.3794 1.3737 4.3315"], "atoms_Å": ["Al -4.7587 0.0000 1.9243", "Al 0.0000 -2.7474 2.4072", "Al -2.3794 -1.3737 0.2415", "Al -2.3794 -1.3737 4.0901", "O -3.3008 0.0000 3.2487", "O -1.4579 -2.7474 1.0829", "O -3.1083 -2.8586 3.2487", "O -1.6504 0.1112 1.0829", "O -0.7289 -1.2626 3.2487", "O -4.0298 -1.4849 1.0829"], "static_permittivity_in_r2SCAN_xx_yy_zz": [9.3, 9.3, 11.3], "supercells": {"small": {"atoms": 80, "nearest_image_Å": 9.5}, "main": {"atoms": 190, "nearest_image_Å": 12.7, "matrix": [[-2, -3, -1], [0, 2, -1], [3, 0, -1]], "k_point": [0.23, -0.23, -0.25]}, "large": {"atoms": 380, "nearest_image_Å": 16.1}}}, "notes_on_the_results": {"notes_with_values_in_HSE06_unless_they_name_another_method": ["Cl_O–Si_Al(-2) has rearranged so that the Si lies 0.80 Å from a site of O, so its binding and levels aren't those of a plain pair on nearest sites.", "Cl_O–Si_Al(-2) has more of the host's atoms off their sites than at +2, so its further carriers may be held by the rearranged host as much as by the defect.", "Cl_O–Si_Al(-3) has a state in which atoms of the host have left their sites, which isn't counted, whether the host or a guest holds the further electrons. It would lie under the more positive charges for a Fermi level above 7.90 eV.", "Cl_O(-1) has more of the host's atoms off their sites than at +1, so its further carriers may be held by the rearranged host as much as by the defect.", "Si_Al(-2) has more electrons than such parts usually hold, near the conduction band, so some may be the host's own.", "Si_Al(-3) has more electrons than such parts usually hold, near the conduction band, so some may be the host's own."]}, "run_times": ["search of many r²SCAN relaxations, four at a time, in the small cell, 15 runs (80 atoms): 455 to 980 s each on 16 vCPUs (AMD EPYC).", "r²SCAN relaxation, in the main cell, 72 runs: 32 to 328 s each on 8 vCPUs (AMD EPYC, Intel Xeon).", "HSE06 band edges, in the primitive cell (10 atoms): 9 s on 32 vCPUs (AMD EPYC).", "r²SCAN band edges, in the primitive cell, 2 runs (10 atoms): 8 to 29 s each on 32 vCPUs (AMD EPYC).", "HSE06 relaxation, in the main cell, 27 runs: 5 to 14 s each on one H100.", "r²SCAN relaxation, in the large cell: 32 s on 32 vCPUs (AMD EPYC).", "r²SCAN relaxation, in the large cell, 5 runs: 6 to 8 s each on one H100.", "PBE0 relaxation, in the main cell, 6 runs: 5 to 7 s each on one H100.", "PBE0 band edges, in the primitive cell (10 atoms): 10 s on 32 vCPUs (AMD EPYC)."]}